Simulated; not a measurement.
{"formula": "Ca2Hf7O16", "space_group": "R-3", "property": "surface energy and band edges", "of": {"face": "(0 1 -1 2)", "termination": "O, with O at 0.82 Å, O at 1.01 Å, Hf at 1.20 Å and Ca at 1.55 Å beneath it as cut"}, "method": {"name": "r²SCAN on a slab, with HSE06 for the band edges that are marked so", "program": "dft", "known_error": "In our tests on ten faces, ionisation energies were on average 0.4 eV off in HSE06 and 0.8 in r²SCAN, and up to 1.1 and 1.7 too low (MgO), and seven faces' affinities 0.3 and 0.4 eV off on average, and up to 0.9 and 1.2; the surface energy is untested."}, "notes": ["The band edges are the crystal's own, and leave out the face's states in the gap.", "The cut isn't flat, but goes round some atoms.", "The cut breaks 13.3 Hf–O (2.05 to 2.26 Å) and 10.0 Ca–O (2.49 to 2.51 Å) bonds per nm², for the two new faces together.", "The slab is bare and stoichiometric. A learned potential (PET-OMat) chose its cut and starting positions, from which r²SCAN relaxed it, with its middle held. A reconstruction may have been missed.", "The values leave out spin–orbit coupling.", "The remaining notes are on the crystal's structure and ground state.", "The gap in r²SCAN is typically 20 to 30% too narrow, by our tests."], "values": {"surface_energy_J_per_m2": 1.73, "ionisation_energy_eV": 7.18, "electron_affinity_eV": 2.27, "ionisation_energy_hse06_eV": 7.91, "electron_affinity_hse06_eV": 1.94, "gap_at_face_eV": 3.82, "filled_surface_states_above_valence_top_eV": 0.56, "empty_surface_states_below_conduction_bottom_eV": 0.52, "tensile_surface_stress_averaged_over_directions_N_per_m": 1.9, "outer_atoms_move_out_from_slab_middle_A": {"O": 0.04}}, "structure": {"cell": {"a": 6.327, "c": 26.355}, "sites": [["Ca", "6c", 0, 0, 0.3333], ["Hf", "3a", 0, 0, 0], ["Hf", "18f", 0.0016, 0.3725, 0.8859], ["O", "6c", 0, 0, 0.238], ["O", "6c", 0, 0, 0.4263], ["O", "18f", 0.0077, 0.2882, 0.9596], ["O", "18f", 0.0135, 0.2877, 0.1361]], "relaxed_in": "r²SCAN", "starting_structure": "a calculated one from the Materials Project", "slab": {"atoms": 100, "thickness_A": 20.2, "surface_cell": {"a": 6.33, "b": 9.51, "gamma": 90.0}}}, "ground_state": {"method": "r²SCAN", "program": "dft", "energy_above_hull_meV_per_atom": 3, "magnetic_order": "none"}, "notes_on_the_results": {"notes": ["Another cut of this face gives 1.68 J/m²."]}, "run_times": {"this_property": ["The learned potential PET-OMat, first guess at the structure, which DFT may not use (25 atoms): 11 s on 4 vCPUs (AMD EPYC).", "The learned potential PET-OMat, screening and relaxations of candidate slabs, 4 runs: from 1.7 min (at most 128 atoms, 1 face) to 7.9 min (at most 128 atoms, 13 faces) on 16 vCPUs (AMD EPYC), summing to 15 min.", "r²SCAN relaxation in a fixed cell, 8 runs (cell with vacuum): from 43 s (50 atoms, 9 k-points, 5 steps) to 52 min (150 atoms, 4 k-points, 11 steps) on 16 vCPUs, summing to 97 min.", "r²SCAN single point, 12 runs: from 12 s (50 atoms, 16 k-points, cell with vacuum) to 6.0 min (150 atoms, 6 k-points, cell with vacuum) on 16 vCPUs (AMD EPYC), summing to 19 min.", "r²SCAN single point, 3 runs: from 27 s (50 atoms, 4 k-points, cell with vacuum) to 36 s (25 atoms, 60 k-points) on 4 vCPUs (AMD EPYC), summing to 92 s.", "r²SCAN single point with band energies, 4 runs (cell with vacuum): from 49 s (75 atoms, 16 k-points, bands at 8 k-points) to 14 min (150 atoms, 6 k-points, bands at 14 k-points) on 16 vCPUs (AMD EPYC), summing to 29 min.", "r²SCAN single point with band energies (25 atoms, 25 k-points, bands at 1 k-point): 23 s on 4 vCPUs (Intel Xeon).", "HSE06 single point with band energies (25 atoms, 25 k-points, bands at 2 k-points): 58 s on 16 vCPUs (AMD EPYC).", "HSE06 single point, 3 runs (4 k-points, cell with vacuum): from 31 min (75 atoms) to 1.9 h (100 atoms) on 32 vCPUs, summing to 2.9 h.", "HSE06 single point (50 atoms, 4 k-points, cell with vacuum): 3.2 min on 16 vCPUs (AMD EPYC).", "Together these used 138 vCPU-hours.", "These runs were for 4 cuts of its faces together."]}}